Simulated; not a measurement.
{"film": "amorphous In–Ga–Zn oxide (In:Ga:Zn = 3:1:2)", "defect": "an oxygen vacancy", "series": "Oxygen vacancies in amorphous In–Ga–Zn oxide (In:Ga:Zn = 3:1:2), from site to site", "method": "Plane-wave PAW DFT in our DFT code, at the one k-point (¼, ¼, ¼) and at the film's own fixed lattice. r²SCAN found the structures, with the middle of a smooth cutoff at 330 eV in the searches and then at 540 eV. HSE06, DD-PBE0 and HISS are single points at those structures, at 510 eV. DD-PBE0 has 1/ε∞ = 0.26 of exact exchange, by the film's calculated ε∞, and HISS is a double range-separated hybrid. An even number of electrons was relaxed without spin, and then tested for a lower magnetic state in r²SCAN, but in the hybrids only at saddles with a narrow gap. \"HSE06, relaxed\" is no single point, but has each structure converged again in HSE06. At each charge DFT relaxed starting structures about the site, and for a full shell that stayed there a learned potential proposed more. The lowest form at the site was taken, which needn't be the lowest in the cell. Where hops were searched, it then settled, step by step, into any lower minimum that it reaches with its electrons kept, either over less than 0.2 eV or, if that minimum is no hop away, by a way no higher than its lowest hop. Values are for the settled form unless they say otherwise. A vacancy lies at that O site of the perfect film which is left over when all O are matched to those by the least movement, so it can move while trapped electrons stay on some of the same metals. An ionised one often settles at another site, and its main level then includes that move. Annealing, which wasn't done, would let an ionised one find lower sites and the glass close up further about it, and so raise its levels. A formation energy has the Fermi level at the conduction edge, counts O from ½O₂ and H from ½H₂ at rest, and has Kumagai and Oba's correction for a charge's images. A level (q/q′) is the Fermi level at which those charges tie. Levels are counted from the same method's conduction edge in the perfect cell, with its atoms at rest, so a negative one is in the gap and a positive one in the band. That edge is at Γ, from a 2×2×2 mesh. Electrons that spread over more than a quarter of the atoms are the band's, and give no value. Atoms' shares and charges, lengths and harmonic wavenumbers are r²SCAN's. A free energy adds the ideal gas and three modes for each atom that comes or goes, and no other change in the film's vibrations or edges. To see whether the glass itself had relaxed, each full shell's form was undone, with any missing O put back in the best of up to 25 holes. A form one hop away wasn't, and may include such a gain. It's the end of one of the lowest few hops, and others may end lower. In, Ga and Zn count as bonded to O within 2.65, 2.35 and 2.5 Å, and to H within 2.45, 2.2 and 2.25. A bond to O is broken or made if it passes that by 0.15 Å on both sides. Coordinates are in Å from the O, the vacant site, the H or the middle of two H.", "film's_making": "The film is modelled by 7 cubic, periodic and stoichiometric cells of 168 atoms, with no surface and no hydrogen of their own. A learned potential cooled each from a melt, at 10 K/ps from 1,900 to 700 K, at no pressure. 1 more of this film's cells was dropped for beginning to crystallise. r²SCAN relaxed the cells to zero pressure, though a cube keeps a shear stress of about 1 GPa, and aged them: it put a vacancy (neutral, and +2) or a proton at each O, or a hydride beside each metal atom, relaxed, undid that and relaxed again, and kept any form that was over 0.04 eV lower with no O–O or metal–metal bond. A wider search can still find lower ones. A sputtered or ALD film isn't made so, and its structure may differ.", "known_errors": "At 34 sites r²SCAN's search was repeated with twice the effort and another seed. Of their 60 forms, 49 kept their energy within 0.05 eV. Seven came out lower, by up to 0.4 eV (about 30% of r²SCAN's gap), and four higher, by up to 0.75. Forms in five compositions were relaxed again in cells eight times as large, in r²SCAN at the lower cutoff and with no new search. Some bare vacancies then gave their electrons to the band, and fell by 0.4 to 1.5 eV (30% of r²SCAN's gap or more), so the small cell can hold forms that a film wouldn't. They were all three neutral ones whose filled level lay within 0.3 eV of the conduction edge, three of 13 from there to 0.7, and seven of nine at +1 within 0.6, but none of 13 deeper forms. With electrons kept at the defect, 39 levels moved by 0.05 eV (root mean square; 4% of that gap), and 81 formation energies by 0.06, but 20 others, in which more than five atoms move over 0.5 Å, by 0.18 (15%). At the same structures, 16 r²SCAN levels differed in VASP by 0.04 eV, and 40 formation energies by 0.07 (root mean squares; 3 and 5% of the gap). From each method's conduction edge, 29 levels lay on average 0.57 eV higher in r²SCAN than in the RPA with G₀W₀'s edge, and 0.40 higher in HSE06 (19 and 14% of G₀W₀'s gap). DD-PBE0's and HISS's differed from the RPA's by 2 and 5% of it (root mean squares), though their gaps are 17% wider. Where the ionised vacancy barely stays at its site, how far it settles depends on the search. ", "lab_check": "We found no measured thermodynamic level or formation energy of this defect in an amorphous film, so those and their trends with composition are unchecked. In crystalline ZnO, each method makes the vacancy deep, with no stable +1 charge, as is observed. Its filled level's depth there was 32% (1.0 eV) less than its absorption peak's energy in HSE06, which misses our bar of 0.8 eV, and 9 to 11% less in DD-PBE0 and HISS. With no bar set, 53 neutral vacancies' filled levels in amorphous InGaZnO₄ were compared with the mean optical depths of states in two sorts of transistor, which were put down to vacancies only by comparison with DFT. On average HSE06's were 17 and 31% too shallow, DD-PBE0's 36 and 13% too deep, and HISS's within 15%. HSE06's gap of amorphous InGaZnO₄ is 21% under measured ones, and DD-PBE0's and HISS's are 8 to 9% over.", "cell": {"atoms": "In36 Ga12 Zn24 O96", "side_Å": 12.89, "film's_density_g/cm³": 6.19}, "site": "cell 7, site 103 (In4), an O that was chosen at random, apart from its cell's others", "that_O_in_the_perfect_film": {"its_metals_(and_how_many_O_each_has)": "In at 2.10 Å (6 O), In at 2.18 Å (6 O), In at 2.21 Å (6 O), In at 2.27 Å (6 O)", "Bader_charge_e": -1.28, "electron's_potential_energy_over_the_mean_at_O_eV": 0.14, "atoms_within_3.5_Å_xyz": "O 0.00 0.00 0.00; In -0.49 1.26 -1.61; In 1.27 0.65 1.65; In 1.50 -1.43 -0.75; In -1.80 -1.37 -0.24; O 0.77 -0.51 -2.53; O 1.72 -1.57 1.39; O -0.55 0.24 2.85; O -0.36 -2.82 -0.75; O -1.81 2.30 -0.25; O -1.95 -0.43 -2.21; O 2.51 1.60 0.14; O -1.50 -2.22 1.75; O -3.27 -0.07 0.68; O 0.55 2.70 2.08"}, "cell's_gap_eV": {"r²SCAN": 1.17, "HSE06": 2.23, "DD-PBE0": 3.02, "HISS": 3.18, "HSE06, relaxed": 2.19}, "calculated_static_permittivity_in_the_correction": 13.9, "charges": [{"charge": "+2", "starting_structures": "27, of which 2 went to another place or bonding", "film's_change": {"furthest_move": "O by 0.43 Å"}, "atoms_within_3.5_Å_xyz": "In -0.59 1.36 -1.72; In 1.67 -1.47 -0.76; O 0.71 -0.32 -2.22; In 1.44 0.74 1.86; O 1.64 -1.42 1.36; O -1.65 1.96 -0.04; In -2.06 -1.54 -0.34; O -0.32 -2.63 -0.74; O -0.45 0.26 2.72; O 2.39 1.43 0.09; O -1.95 -0.41 -2.17; O -1.58 -2.18 1.68; O -3.36 -0.14 0.66", "formation_energy_eV": {"r²SCAN": 3.16, "HSE06": 3.27, "DD-PBE0": 3.98, "HISS": 4.38, "HSE06, relaxed": 3.32}, "of_which_the_images'_correction_in_r²SCAN_eV": 0.4, "a_lower_form_one_hop_away": {"hop": "the vacancy moves", "barrier_in_r²SCAN_eV": 0.71, "formation_energy_eV": {"r²SCAN": 2.46, "HSE06": 2.42, "DD-PBE0": 3.11, "HISS": 3.19, "HSE06, relaxed": 2.52}}}, {"charge": "+1", "starting_structures": "4, of which 4 gave electrons to the conduction band", "no_form": "r²SCAN found none here, and the hybrids weren't tried."}, {"charge": "0", "starting_structures": "74, of which 48 gave electrons to the conduction band and 9 went to another place or bonding", "trapped_electrons": {"of_the_highest_filled_level": "In with 5 O has 20% (and gains 0.68 e), In with 5 O has 11% (and gains 0.30 e)", "closest_of_those_metals": "In–In at 2.90 Å, against 3.19 in the perfect film"}, "film's_change": {"furthest_move": "Zn by 1.10 Å", "move_over_0.5_Å": "1 Zn, 1 In and 2 O", "bonds_broken": "3 In–O and 1 Zn–O", "bonds_made": "2 In–O and 1 Zn–O"}, "atoms_within_3.5_Å_xyz": "In 1.30 0.58 1.43; In -0.52 1.21 -1.66; In 1.56 -1.30 -0.76; O 0.69 -0.38 -2.47; In -2.13 -1.51 -0.42; O -1.74 2.06 -0.17; O -0.52 0.19 2.73; O 1.51 -1.99 1.26; O -0.44 -2.62 -0.96; O -2.00 -0.41 -2.22; O -1.64 -2.06 1.60; O 0.51 3.05 -1.12; O 0.61 2.60 2.00; Ga -0.95 3.15 1.09; O -3.43 -0.11 0.60", "trapped_electrons'_Kohn–Sham_level_eV": {"r²SCAN": -0.34, "HSE06": -0.81, "DD-PBE0": -1.51, "HISS": -1.23, "HSE06, relaxed": -0.99}, "formation_energy_eV": {"r²SCAN": 3.99, "HSE06": 3.64, "DD-PBE0": 3.68, "HISS": 4.09, "HSE06, relaxed": 3.64}}], "level_(+2/0)_from_the_conduction_edge_eV": {"r²SCAN": 0.41, "HSE06": 0.19, "DD-PBE0": -0.15, "HISS": -0.15, "HSE06, relaxed": 0.16}, "that_level_with_the_lower_forms_one_hop_away_eV": {"r²SCAN": 0.77, "HSE06": 0.61, "DD-PBE0": 0.29, "HISS": 0.45, "HSE06, relaxed": 0.56}, "stable_charge_at_the_conduction_edge,_before_any_hop": {"r²SCAN": "+2", "HSE06": "+2", "DD-PBE0": "0", "HISS": "0", "HSE06, relaxed": "+2"}, "those_methods_agree_on_it": false, "notes": ["At charge 0, r²SCAN's search found a way under 0.2 eV high on which it gives electrons to the conduction band.", "At charge 0, the first starts gave no form, so further ones moved metals or an O by 1 to 3 Å, and how fast this one arises is unknown.", "At charge 0, a start in which the vacancy went to another site lay 0.7 eV lower in the search.", "At charge 0, the film doesn't go back once the defect is undone, but in r²SCAN stays 0.21 eV over where it began.", "In DD-PBE0 and HISS, the other charge is the stable one after that hop."], "note_on_the_runs": "A run of rough relaxations has up to four, with the time of all and the steps of the longest.", "run_times": ["rough r²SCAN relaxations of a search, in our DFT code, 16 runs (167 to 168 atoms): 68 to 452 s each on 8 vCPUs (AMD EPYC, Intel Xeon).", "relaxations with a learned potential, and not DFT, 2 runs (167 atoms): 6 to 8 s each on one shared H100.", "rough r²SCAN relaxations of a search, in our DFT code, 24 runs (167 to 168 atoms): 104 to 2,417 s each on 4 vCPUs (AMD EPYC, Intel Xeon).", "r²SCAN relaxation and single point, in our DFT code, 3 runs (167 to 168 atoms): 190 to 220 s each on 8 vCPUs (AMD EPYC).", "single points in HSE06, DD-PBE0, HISS, with the search for lower states, in our DFT code, 2 runs (167 to 168 atoms): 41 to 52 s each on one H200.", "HSE06 relaxation and single point, in our DFT code, 2 runs (167 to 168 atoms): 31 to 32 s each on one H200.", "single points in HSE06, DD-PBE0, HISS, with the search for lower states, in our DFT code (167 atoms): 1,686 s on 16 vCPUs (Intel Xeon).", "HSE06 relaxation and single point, in our DFT code (167 atoms): 863 s on 16 vCPUs (Intel Xeon).", "the molecule O₂ in each method, in our DFT code (2 atoms): 46 s on one H200.", "r²SCAN force constants by finite differences, in our DFT code (168 atoms): 209 s on 8 vCPUs (AMD EPYC).", "r²SCAN relaxation and single point, in our DFT code (168 atoms): 12 s on one H200.", "single points in r²SCAN, HSE06, DD-PBE0, HISS, with the search for lower states, in our DFT code (168 atoms): 132 s on one H200.", "single points in HSE06, with the search for lower states, in our DFT code (168 atoms): 43 s on one H200."]}